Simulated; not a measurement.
{"formula": "CaSiP2", "space_group": "C2/c", "property": "relaxed structure and formation energy", "method": {"name": "r²SCAN", "program": "dft", "known_error": "On compounds other than oxides and halides in our tests, it missed measured formation enthalpies by 0.06 eV per atom and volumes by 1.6% on average. Its competing phases and elements may have used any of our builds. Put on one zero, their energies agreed within 0.13 meV per atom in nine of ten, but about one magnetic run in fifty ended in another state."}, "notes": ["A learned potential took the relaxation's first steps, and DFT finished it. No distortion of lower symmetry was looked for, except any that an order of spins or orbitals brings, so the crystal may be unstable against one.", "The hull is built from a list of measured and predicted phases of these elements, in the same method. Most of those were relaxed by a learned potential and then loosely by DFT, which in a few left the potential's cell as it was.", "A label such as Ca1 counts that element's sites, in the structure's order.", "The formation energy is relative to fcc Ca, diamond Si and black P (measured enthalpies usually start from red P or else from white P, which lies higher).", "The gap in r²SCAN is typically 20 to 30% too narrow, by our tests."], "structure": {"cell": {"a": 10.233, "b": 10.121, "c": 13.455, "beta": 100.87}, "sites": [["Ca", "8f", 0.0125, 0.1683, 0.388], ["Ca", "8f", 0.2003, 0.4588, 0.1202], ["Si", "8f", 0.1025, 0.1869, 0.6555], ["Si", "8f", 0.1437, 0.4366, 0.843], ["P", "4e", 0, 0.4202, 0.25], ["P", "4e", 0, 0.9425, 0.25], ["P", "8f", 0.0267, 0.332, 0.9451], ["P", "8f", 0.189, 0.0446, 0.5565], ["P", "8f", 0.242, 0.1949, 0.2451]], "relaxed_in": "r²SCAN", "before_relaxation": {"source": "a calculated one from the Alexandria database", "space_group": "C2/c", "cell": {"a": 10.274, "b": 10.145, "c": 13.484, "beta": 100.81}, "sites": [["Ca", "8f", 0.012, 0.1685, 0.3888], ["Ca", "8f", 0.2019, 0.4583, 0.1211], ["Si", "8f", 0.1027, 0.1869, 0.6555], ["Si", "8f", 0.1428, 0.4371, 0.8427], ["P", "4e", 0, 0.4175, 0.25], ["P", "4e", 0, 0.9432, 0.25], ["P", "8f", 0.0228, 0.3358, 0.9451], ["P", "8f", 0.1868, 0.0416, 0.5564], ["P", "8f", 0.2413, 0.1952, 0.2445]]}}, "values": {"formation_energy_eV_per_atom": -0.799, "energy_above_hull_meV_per_atom": 24, "cohesive_energy_eV_per_atom": 4.18, "band_gap_eV": 1.22, "gap_is_direct": false, "least_direct_gap_eV": 1.25, "density_g_per_cm3": 2.53, "volume_Å3_per_atom": 21.38, "magnetic_order": "none", "dimensions_of_bonding": 3, "is_polar": false, "nearest_neighbours_Å": {"Si–P": 2.22, "Ca–P": 2.88}, "neighbours": {"Ca1 and Ca2": "7 P at 2.88 to 3.31 Å", "Si1 and Si2": "4 P at 2.22 to 2.27 Å [SiP₄ tetrahedron, angles 101 to 116°]", "P1, P2 and P5": "2 Si at 2.22 to 2.27 Å (100 to 108° apart) and 4 Ca at 2.88 to 3.31 Å", "P3 and P4": "2 Si at 2.25 Å (105 to 107° apart) and 3 Ca at 2.88 to 3.17 Å"}, "shortest_distances_of_other_pairs_Å": {"Ca–Si": 3.33, "Si–Si": 3.48, "Ca–Ca": 3.64}, "lowest_mixture_of_other_formulas": [{"formula": "Ca3Si2P4", "space_group": "P2_1/c", "share_of_atoms": 0.585, "formation_energy_eV_per_atom": -1.041, "structure_is_from": "the Materials Project"}, {"formula": "Ca3Si8P14", "space_group": "P2_1/c", "share_of_atoms": 0.375, "formation_energy_eV_per_atom": -0.489, "structure_is_from": "the Materials Project"}, {"formula": "CaP3", "space_group": "P-1", "share_of_atoms": 0.04, "formation_energy_eV_per_atom": -0.753, "structure_is_from": "the Materials Project"}], "energy_above_that_mixture_meV_per_atom": 24}, "notes_on_the_results": {"notes": ["Through its 7 P, Ca1 shares faces with 3 Ca, edges with 3 Ca and 3 Si, and corners with 2 Ca and 8 Si. Through its 7 P, Ca2 shares faces with 2 Ca, edges with 3 Ca and 5 Si, and corners with 6 Ca and 4 Si. Through its 4 P, each Si shares edges with 4 Ca, and corners with 6 Ca and 4 Si (Si–P–Si 100 to 108°).", "Another structure of this formula, one from the Materials Project in space group P4_12_12, lies 10 meV per atom below the crystal. That structure has a formation energy of −0.809 eV per atom and 21.2 Å³ per atom, and is listed with 64 atoms in its primitive cell. On its own mesh of k-points, that structure's gap is 1.3 eV in r²SCAN. The Materials Project or the COD lists a sample in that space group.", "No moments survive from a start with parallel spins.", "The band gap is indirect, from a point near k = (0.19, 0.17, −0.11) to Γ. At their nearest, the two edges' k-points lie 0.16 Å⁻¹ apart. The least direct gap lies at Γ. Here k is in the reciprocal axes of the conventional cell."]}, "run_times": {"relaxation_and_ground_state": ["The learned potential PET-MAD, first guess at the structure, which DFT may not use (32 atoms): 17 s on 4 vCPUs (AMD EPYC).", "r²SCAN single point, 2 runs (32 atoms): 12 s (16 k-points, spin-polarised) and 18 s (64 k-points) on 16 vCPUs (AMD EPYC).", "r²SCAN relaxation (32 atoms, 16 k-points, 6 steps): 12 s on 16 vCPUs (AMD EPYC).", "r²SCAN single point with band energies, 2 runs (32 atoms, 16 k-points): 13 s (bands at 20 k-points) and 19 s (bands at 52 k-points) on 16 vCPUs (AMD EPYC).", "Together these used 21 vCPU-minutes."]}}